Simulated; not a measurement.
{"formula": "Sc2RhAl3", "space_group": "P6_3/mmc", "property": "electric field gradients and quadrupole couplings", "method": {"name": "r²SCAN", "program": "dft", "known_error": "In our tests on 74 crystals, none a known magnet or with a U, 83 quadrupole couplings lay typically 10% from the measured ones, but small ones can be far off, and in four salts with nearly degenerate d orbitals Fe's Mössbauer splittings were mostly 1.6 to 3 times too large."}, "notes": ["The gradients are for atoms at rest. Vzz is the tensor's principal value of largest size. A coupling is the size of eQVzz/h, for the isotope's tabulated quadrupole moment Q (Stone, IAEA, INDC(NDS)-0833, 2021).", "The gradients are those of the magnetic state, whose order, uneven filling of the orbitals or slight distortion can give a site a gradient or an asymmetry that the structure's symmetry forbids. Where it makes a site's atoms differ, the largest is given. An NQR line leaves out the hyperfine field of that order, which would split it."], "caution": "Some of these results are doubtful; see the notes after them.", "values": {"sites": {"Sc": {"Vzz_1e21_V_per_m2": 0.63, "asymmetry": 0.0, "isotope": "45Sc", "quadrupole_coupling_size_MHz": 3.36, "highest_NQR_line_MHz": 0.721}, "Rh": {"Vzz_1e21_V_per_m2": 2.13, "asymmetry": 0.0}, "Al": {"Vzz_1e21_V_per_m2": -1.59, "asymmetry": 0.19, "Vzz_axis": "along c", "isotope": "27Al", "quadrupole_coupling_size_MHz": 5.65, "highest_NQR_line_MHz": 1.68}}}, "structure": {"cell": {"a": 5.311, "c": 8.417}, "sites": [["Sc", "4f", "1/3", "2/3", 0.0571], ["Rh", "2a", 0, 0, 0], ["Al", "6h", 0.8338, 0.6676, 0.25]], "relaxed_in": "r²SCAN", "starting_structure": "a calculated one from the Open Quantum Materials Database"}, "ground_state": {"method": "r²SCAN", "program": "dft", "energy_above_hull_meV_per_atom": 0, "magnetic_order": "ferromagnetic"}, "notes_on_the_results": {"notes": ["By Löwdin's projections, Al's p orbital along the axis of Vzz holds 0.98 electrons, and the two across it 0.79 each on average. These counts move charge from anions to cations, so they compare only between sites with like neighbours, and to about 0.03 electron. In our tests an imbalance of under 0.2 electron followed the gradient poorly.", "At Sc and Rh, a coarser mesh of k-points may change the gradient by up to a quarter, or by 0.04 × 10²¹ V/m² where it is small.", "The remaining notes are on the crystal's structure and ground state.", "DFT often gives a metal weak moments that the real one lacks, so this one's may not be real."]}, "run_times": {"this_property": ["r²SCAN single point with electric field gradients, 2 runs (12 atoms, spin-polarised): 14 s (600 k-points) and 27 s (1,152 k-points) on 16 vCPUs (AMD EPYC).", "r²SCAN single point (12 atoms, 600 k-points, spin-polarised): 23 s on 16 vCPUs (AMD EPYC).", "Together these used 17 vCPU-minutes."]}}